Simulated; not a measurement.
{"conductor": "Al3Sc (L12)", "space_group": "Pm-3m (221)", "shape": "a free-standing wire along [100]", "atoms_in_the_bare_cut's_repeat": "Al24Sc8", "nominal_diameter_nm_at_r²SCAN's_lattice": 1.3, "series": ["The wires of Al3Sc (L12) along [100]", "Conductors' bare wires of about 1.25 nm in diameter"], "about": "The ballistic conductance counts the channels that are open along the current, with the atoms at rest. It's the most that this perfect periodic structure could pass, with ideal contacts, and isn't a resistivity: a real line conducts far less once it's longer than a mean free path, and roughness can scatter its surface's states most.", "method": "Plane-wave PAW DFT in VASP, in r²SCAN, PBEsol and RPBE, at 450 eV, with the datasets Al and Sc_sv, about 11 Å of vacuum and no dipole correction. The structure is r²SCAN's, and in PBEsol and RPBE it's scaled evenly to that method's own bulk volume, without being relaxed again. The self-consistent run, which gives the work function, has a Gaussian smearing of 0.06 eV, and k-points that span 60 Å or more. In its fixed potential we took the bands and their slopes at 48 k-points in r²SCAN, on a mesh that is 3 times as fine near the Fermi level. Our own script then continued each level linearly across its cell of that mesh, found the chemical potential at 300 K, and averaged the number of open channels over the electrons' energies. The bulk's values are calculated likewise, along the same direction. The nominal diameter and cross-section are those of a cylinder that holds the conductor's atoms at the bulk's mean volume for an atom. The excess energy is at 0 K, over as much of the bulk crystal as its atoms make. 1 fΩ m² is 10⁻¹⁵ Ω m², and one quantum is 77.5 µS.", "structure_found_by": "Of the round cuts of about this diameter through the crystal, we took the one that breaks the fewest bonds for its girth and keeps near the formula, by a count of bonds and not by DFT. It keeps r²SCAN's bulk lattice along its axis, in the shortest repeat. PBEsol relaxed all its atoms, both as cut and from a shaken start with no symmetry. The shaken one ended no lower, to within 9 meV, so r²SCAN then relaxed the other. Longer repeats and other packings weren't searched, so it needn't be the lowest form, and a real wire might reconstruct or break up. r²SCAN's relaxation has 0.1 eV of smearing, and k-points that span 40 Å or more. With those it also tried a start with parallel moments and one with mixed signs. No moment of 0.1 μB stayed that lowers the cell by 3 meV, so the final runs start with no spin.", "tests": "Our sums gave free electrons' exact conductance within 1% in one, two and three dimensions, but they can miscount at a node or a small gap, usually upwards, unless the mesh there is very fine. Several metals' bulk conductances are within about 1% of those that a second code, our DFT code, gave by another method, and CoSi's and CuAl2's within 3%. A finer mesh moved most tested bulks' by at most about 1%. In six wires, of Cu, Ru, Mo, NiAl, CoSi and NbAs, a cutoff of 600 eV, 5 Å more vacuum or denser k-points in the self-consistent run moved r²SCAN's conductance by at most 1.3%, its excess energy by 0.2% and its work function by 0.09 eV (2%). Two other settings matter more. ", "lab_check": "The conductance hasn't been checked against measurements. The work functions missed our check, on 24 clean faces of ten elements, in films of 1.5 nm or more, against Derry, Kern and Worth's recommended values (as arXiv:1902.07811 quotes them). On average r²SCAN's were 0.28 eV (5.9%) off, PBEsol's 0.20 eV (4.2%) and RPBE's 0.41 eV (8.7%), mostly too low, where our mark was 5%. Their changes between faces were 38 to 43% off, against a mark of 35%, though about 89% had the right sign.", "results": {"r²SCAN": {"ballistic_conductance_along": {"[100]": {"in_quanta_of_2e2_over_h": 5.8, "per_area_of_the_cross_section_per_fOhm_m2": 0.336, "the_bulk's_per_fOhm_m2": 0.581, "over_the_bulk's": 0.579, "quanta_with_the_chemical_potential_shifted_by_eV": {"-0.2": 8.91, "-0.1": 7.88, "+0.1": 6.45, "+0.2": 6.96}, "conductivity_over_the_bulk's_if_all_states_had_one_lifetime": 0.282}}, "density_of_states_at_the_chemical_potential_per_eV_and_atom_of_the_conductor": 0.301, "the_bulk's_density_of_states": 0.291, "work_function_eV": 3.88, "excess_energy_eV_per_atom": 0.546, "excess_energy_per_nominal_surface_J_m2": 1.67}, "PBEsol": {"lengths_scaled_by": 0.9967, "ballistic_conductance_along": {"[100]": {"in_quanta_of_2e2_over_h": 6.0, "per_area_of_the_cross_section_per_fOhm_m2": 0.35, "the_bulk's_per_fOhm_m2": 0.584, "over_the_bulk's": 0.6, "quanta_with_the_chemical_potential_shifted_by_eV": {"-0.2": 8.26, "-0.1": 7.95, "+0.1": 6.93, "+0.2": 7.1}, "conductivity_over_the_bulk's_if_all_states_had_one_lifetime": 0.286}}, "density_of_states_at_the_chemical_potential_per_eV_and_atom_of_the_conductor": 0.347, "the_bulk's_density_of_states": 0.31, "work_function_eV": 3.87, "excess_energy_eV_per_atom": 0.56, "excess_energy_per_nominal_surface_J_m2": 1.73}, "RPBE": {"lengths_scaled_by": 1.0122, "ballistic_conductance_along": {"[100]": {"in_quanta_of_2e2_over_h": 5.93, "per_area_of_the_cross_section_per_fOhm_m2": 0.336, "the_bulk's_per_fOhm_m2": 0.574, "over_the_bulk's": 0.585, "quanta_with_the_chemical_potential_shifted_by_eV": {"-0.2": 8.56, "-0.1": 8.05, "+0.1": 6.87, "+0.2": 6.51}, "conductivity_over_the_bulk's_if_all_states_had_one_lifetime": 0.292}}, "density_of_states_at_the_chemical_potential_per_eV_and_atom_of_the_conductor": 0.325, "the_bulk's_density_of_states": 0.328, "work_function_eV": 3.75, "excess_energy_eV_per_atom": 0.471, "excess_energy_per_nominal_surface_J_m2": 1.41}}, "agreement_on_the_conductance_per_area": {"[100]": {"range_across_methods_as_percent_of_their_mean": 4, "it_is": "below the bulk's in every method"}}, "inside_the_wire": {"about": "In r²SCAN. The shares of the conductance along [100] weigh each state by its projections on the atoms' spheres, which favour d orbitals.", "a_bond_joins_atoms_of_the_ideal_cut_within_A": 3.47, "percent_of_the_bulk's_bonds_lost": 22, "mean_change_in_a_bond's_length_percent": -0.6, "widest_distance_across_between_nuclei_A": 11.8, "percent_of_atoms_that_lost_a_bond": 62, "percent_of_the_conductance_on_those": 69}, "structure_in_r²SCAN": {"repeat_A": [[4.0866, 0.0, 0.0]], "currents'_directions": {"[100]": [1.0, 0.0, 0.0]}, "atoms_A": [["Sc", 0.0, 4.692, 8.882], ["Al", 2.043, 4.661, 10.907], ["Al", 2.043, 6.717, 8.852], ["Al", 0.0, 6.731, 10.922], ["Al", 2.043, 4.69, 6.8], ["Al", 2.043, 2.61, 8.879], ["Al", 0.0, 6.732, 6.846], ["Al", 0.0, 2.655, 10.921], ["Sc", 0.0, 8.726, 8.937], ["Sc", 0.0, 4.745, 12.916], ["Al", 2.043, 8.721, 10.909], ["Al", 2.043, 6.716, 12.913], ["Al", 0.0, 2.54, 6.73], ["Al", 2.043, 8.858, 6.903], ["Al", 2.043, 2.71, 13.047], ["Sc", 0.0, 8.81, 13.002], ["Sc", 0.0, 4.725, 4.753], ["Sc", 0.0, 0.561, 8.915], ["Al", 2.043, 0.749, 11.022], ["Al", 2.043, 6.834, 4.939], ["Al", 2.043, 4.774, 15.042], ["Al", 2.043, 0.72, 6.874], ["Al", 2.043, 10.851, 8.968], ["Al", 2.043, 2.685, 4.911], ["Al", 0.0, 10.852, 10.89], ["Al", 0.0, 6.696, 15.043], ["Sc", 0.0, 8.844, 4.94], ["Sc", 0.0, 0.748, 13.03], ["Al", 0.0, 10.837, 6.996], ["Al", 0.0, 2.8, 15.027], ["Al", 2.043, 8.391, 15.011], ["Al", 2.043, 10.819, 12.585]]}, "run_times": ["r²SCAN relaxation of a bulk crystal, in VASP (4 atoms): 21 s on 16 vCPUs (AMD EPYC).", "r²SCAN bands of a bulk crystal, in VASP (4 atoms): 249 s on 32 vCPUs (Intel Xeon).", "PBEsol relaxation of a bulk crystal, in VASP, 2 runs (4 atoms): 11 to 19 s each on 16 vCPUs (AMD EPYC).", "PBEsol bands of a bulk crystal, in VASP (4 atoms): 132 s on 32 vCPUs (AMD EPYC).", "RPBE relaxation of a bulk crystal, in VASP, 2 runs (4 atoms): 11 to 17 s each on 16 vCPUs (AMD EPYC).", "RPBE bands of a bulk crystal, in VASP (4 atoms): 50 s on 32 vCPUs (AMD EPYC).", "PBEsol relaxation of a wire, in VASP, 2 runs (32 atoms): 669 to 692 s each on 32 vCPUs (AMD EPYC).", "r²SCAN relaxation of a wire, in VASP (32 atoms): 1,010 s on 32 vCPUs (AMD EPYC).", "r²SCAN single point of a wire, in VASP, 2 runs (32 atoms): 605 to 804 s each on 32 vCPUs (AMD EPYC).", "r²SCAN bands of a wire, in VASP (32 atoms): 1,981 s on 32 vCPUs (AMD EPYC).", "r²SCAN single point of a bulk crystal, in VASP (4 atoms): 74 s on 16 vCPUs (AMD EPYC).", "PBEsol bands of a wire, in VASP (32 atoms): 1,110 s on 32 vCPUs (AMD EPYC).", "PBEsol single point of a bulk crystal, in VASP (4 atoms): 25 s on 16 vCPUs (AMD EPYC).", "RPBE bands of a wire, in VASP (32 atoms): 1,801 s on 32 vCPUs (Intel Xeon).", "RPBE single point of a bulk crystal, in VASP (4 atoms): 29 s on 16 vCPUs (Intel Xeon)."]}